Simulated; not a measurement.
{"formula": "Ba2Pt4Sn3Bi", "space_group": "P-4m2", "property": "plasma frequency and Fermi velocity", "method": {"name": "r²SCAN", "program": "The DFT code and BoltzTraP2 26.3.1", "known_error": "In our tests on 28 metals, its plasma frequencies missed the measured ones by 13% in the median and were mostly too high, most of all in the magnets Fe and FeSn, at 1.7 and 2.6 times the measured."}, "notes": ["BoltzTraP2 interpolated the bands from 228 irreducible k-points. The sums over the Fermi surface are at 300 K, without spin–orbit coupling. The plasma frequency is Drude's, unscreened. All electrons are taken to have one mean free path λ, which isn't calculated. Correlations that make electrons heavier are left out."], "values": {"plasma_frequency_eV": 3.91, "rms_fermi_velocity_1e5_m_per_s": 5.29, "resistivity_times_mean_free_path_1e-16_ohm_m2": 18.6, "lowest_plasma_frequency_eV": 2.31, "highest_plasma_frequency_eV": 4.5, "resistivity_times_mean_free_path_along_best_axis_1e-16_ohm_m2": 13.7, "resistivity_times_mean_free_path_along_worst_axis_1e-16_ohm_m2": 65.7}, "structure": {"cell": {"a": 4.859, "c": 10.528}, "sites": [["Ba", "2g", 0, 0.5, 0.2446], ["Pt", "1a", 0, 0, 0], ["Pt", "1b", 0.5, 0.5, 0], ["Pt", "2g", 0, 0.5, 0.6302], ["Sn", "1c", 0.5, 0.5, 0.5], ["Sn", "2g", 0, 0.5, 0.8858], ["Bi", "1d", 0, 0, 0.5]], "relaxed_in": "r²SCAN", "starting_structure": "a calculated one from the Alexandria database"}, "ground_state": {"method": "r²SCAN", "program": "dft", "energy_above_hull_meV_per_atom": 21, "magnetic_order": "none"}, "notes_on_the_results": {"notes": ["The plasma frequency is 4.50 eV in the ab plane and 2.31 along c, with a root mean square of 3.91. On their own k-mesh, these sums have 0.52 states per eV and atom at the Fermi level.", "The resistivity times λ is 13.7 × 10⁻¹⁶ Ω m² in the ab plane and 65.7 along c, with a harmonic mean of 18.6."]}, "run_times": {"this_property": ["r²SCAN single point with band energies (10 atoms, 192 k-points, bands at 40 k-points): 30 s on 4 vCPUs (AMD EPYC).", "r²SCAN single point with band energies, 4 runs (10 atoms, 192 k-points): from 15 s (bands at 228 k-points) to 41 s (bands at 320 k-points) on 16 vCPUs (AMD EPYC), summing to 1.9 min.", "BoltzTraP2, band interpolation and Boltzmann transport, 3 runs (10 atoms): from 6 s (6 bands, 40 irreducible k-points) to 8 s (7 bands, 228 irreducible k-points) on 4 vCPUs (AMD EPYC), summing to 21 s.", "Together these used 33 vCPU-minutes."]}}